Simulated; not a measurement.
{"kind": "the pinning of a ferroelectric domain wall by a point defect", "material": "ZrO₂", "phase": "the polar orthorhombic phase (Pca2₁), with its long axis a, its polar and spacer layers of oxygen stacked along b, and its polar axis c. Its non-polar parent is taken as the cubic fluorite", "condition": "on its own relaxed lattice", "wall": "180° wall on (010), with the tetragonal pattern kept and the polar layers in register", "domains": "B is A under the operation (−a,b,−c) about a cation's site of the cubic fluorite. The tetragonal pattern is the oxygen columns' alternating shift along a.", "route": "As the wall moves, each oxygen stays within its own tetrahedron of cations.", "defect": "a proton bound to O, with a charge of +1", "site": "at (0.25, 0.25, 0.25) of the non-polar parent's cell. The oxygen's site has 4 cation neighbours in A and 4 in B", "method": "Plane-wave PAW DFT at 0 K, with no applied field and no zero-point energy, in our DFT code, whose builds are named with the runs below. The main method is r²SCAN+rVV10, on whose forces the structures were relaxed. The periodic cell has 264 sites and two walls, and is 56 Å long. Its vectors are held at the clean cell's, midway through a step. The defect repeats every 7.3 Å along the wall, one to 54 Å², and every energy is for that area. A uniform background balances its charge, with no correction. Its images make a charged sheet, whose field can attract a wall that is more polarisable than a domain. One wall was put at 4 places, 5.1 Å apart. At each, the defect began on its own site, wherever the switching had carried that, and its diffusion wasn't searched. Deep in a domain the defect lies 12.7 Å or more from either wall. Each time DFT relaxed it, the learned potential PET-MAD then relaxed 11 shaken copies, and DFT tried the lowest other forms that it found, and those from the wall's other places, if any. PET-MAD also relaxed up to 14 starts each time with one nearby oxygen moved by about 1 Å. DFT tried up to three low forms from those, and any like forms from the other places, short of a hop, which lowered none of the structures. A wall's stated distance leaves out any slide or lean of under a fifth of a step. At its lowest place, the host's moves and any empty site count from a clean cell whose wall lies only about there, which can shift them by 0.1 Å or more. A climbing elastic band joins each place to the next. It began on the clean wall's path, and on another too where PET-MAD found a lower one from other orders of the moving rows. The values in r²SCAN, PBEsol, LDA and HSE06 are single points on the main method's structures, stretched to each one's own lattice, which tend to agree better than separate relaxations would. At this wall the LDA can favour the form halfway through a step, where it usually has no point. So its barriers, which count from a band's ends, can lie far under its highest climbs, as they did by 21 to 69% in three alloys that are rich in Zr. Our DFT code's energies are on a shifted 2×2×1 k-mesh, at a cutoff of 540 eV (510 in HSE06). Its search for lower electronic states was on for each of those points, which were closed shells, without spin.", "numerical_checks": "For 55 cases in AlN, GaN and ZnO, a cell of 1.5 or 2 times the area, with longer columns, changed 54 bindings by 0.012 eV on average (7% of their mean size, and 0.15 eV at most, though some under 0.04 eV rose by half or more), and one by 0.22 eV, or 46% (GaN's N vacancy with a charge of +3, which took another form in the wider cell). But the barrier through the defect, less the clean wall's, fell in 46 of the 47 that have one, on average by about 100% of its mean size, and in nine enough to change its sign. For three defects in PbTiO₃, at 2.25 times the area, those two changes were 27% and 87%. For six at HfO₂'s Pbca wall, at twice the area, they were 7% and 104%, and for a charged vacancy the second changed sign. At another of HfO₂'s (010) walls three bindings fell by 8 to 38%, most for a charged vacancy that had held the wall partway through a step. So barriers, and such bindings, hold only for the cell that is named. Other walls of fluorites, and the niobates, hadn't been compared so. In 16 cases VASP's bindings on the same structures differed by 4% on average. Three times as many shaken copies changed none of 15 defects in AlN, HfO₂ and PbTiO₃ by over 1 meV, but shakes can miss a lower form altogether. Only fluorites can have had such starts, and the method says if they did. ", "lab_check": "No measured wall energy, barrier or binding energy was found for HfO₂ or ZrO₂, so these values are unchecked. Of the first twelve 180° walls calculated in Hf₀.₅Zr₀.₅O₂, the main method's lowest is the one that is locally Pbca, which is the one that has been imaged (PMC8814215). That is a weak test, since earlier calculations agree. A preprint's line scans find more La at two of HfO₂'s walls than in the domains (arXiv:2603.15041), and our mark, set beforehand, was that La paired with a vacancy binds by over 0.05 eV at more than half of the walls. It does so at four of the six that were calculated, one of them by only 0.07 eV, and the other two give no binding, since the vacancy hops. That too is weak, as it tests only a sign, and our rule for telling a hop was settled after those runs.", "doubts": ["Some of these results are doubtful; see the notes after them."], "frame": "The wall lies in the xy plane, with the domain A above it and B below, and a step moves it upwards, so that B grows. From the non-polar parent, A's cations are shifted against its anions towards +x, and B's towards −x, and at a 90° wall both towards +z as well. A row is a line of atoms along x.", "clean_wall's_barrier_eV": {"r²SCAN+rVV10": 0.096, "r²SCAN": 0.056, "PBEsol": 0.098, "LDA": 0.174, "HSE06": 0.041}, "as_the_wall_passes": {"states": ["defect deep in A, after a hop", "wall 7.7 Å below the proton's anion, after a hop", "top of band 1, after a hop", "wall 2.6 Å below the proton's anion", "top of band 2, after a hop", "wall 2.5 Å above the proton's anion", "top of band 3, after a hop", "wall 7.5 Å above the proton's anion, after a hop", "defect deep in B, after a hop"], "energies_eV": {"r²SCAN+rVV10": [0.0, -0.037, 0.134, 0.105, 0.814, 0.105, 0.134, -0.037, 0.009], "r²SCAN": [0.0, -0.038, 0.13, 0.091, 0.773, 0.09, 0.13, -0.039, 0.008], "PBEsol": [0.0, -0.035, 0.021, 0.04, 0.696, 0.042, 0.022, -0.035, 0.008], "LDA": [0.0, -0.034, -0.014, 0.034, 0.697, 0.039, -0.014, -0.033, 0.007], "HSE06": [0.0, -0.038, 0.132, 0.078, 0.763, 0.076, 0.131, -0.04, 0.007]}}, "in_r²SCAN+rVV10": {"clean_wall_energy_mJ_per_m2": 309, "single_domain": {"lattice_Å": {"a": 5.271, "b": 5.06, "c": 5.083}, "change_of_polarisation_as_the_wall_passes_by_Berry_phases_µC_per_cm2": 107.4}, "deep_in_A": {"note": "The defect has left its named site here."}, "deep_in_B": {"note": "The defect has left its named site here."}, "at_the_lowest_of_the_wall's_places": {"note": "The defect has left its named site here."}}, "from_the_last_filled_level_to_the_first_empty_one_on_the_k-mesh_deep_in_A_deep_in_B_and_at_the_lowest_place_eV": {"about": "The charged sheet bends the bands across this cell, which can narrow these by 1 eV or more, and in a squat cell its images can widen them. So they're neither the crystal's gap nor a lone defect's level.", "r²SCAN+rVV10": [4.04, 4.05, 4.07], "HSE06": [5.08, 5.1, 5.12], "with_the_walls_and_no_defect": {"r²SCAN+rVV10": 4.56, "HSE06": 5.69}}, "structure_in_r²SCAN+rVV10": {"about": "The atoms within 3.9 Å of the defect at the lowest of the wall's places, in Å from it. It has hopped there, and a vacancy's centre is still its old site.", "atoms": ["H 0.000 0.000 0.000", "O -0.319 -0.714 -0.580", "O -0.943 1.051 1.349", "O -0.381 1.825 -1.325", "Zr -2.355 -0.251 0.446", "O 1.580 1.329 1.376", "Zr 0.343 0.130 -2.471", "O -1.000 -1.567 1.701", "O 2.127 0.624 -1.317", "O 1.546 -1.297 1.729", "Zr 0.325 -2.653 0.442", "Zr 0.294 2.706 0.393", "Zr 0.275 0.012 2.813", "Zr 2.854 -0.256 0.385", "O 2.145 -2.034 -0.606", "O -2.960 0.634 -1.277", "O -2.924 -1.999 -0.606", "O -0.420 -3.377 -1.286", "O -0.935 -1.460 -3.255"]}, "notes_on_the_results": {"doubts": ["In 7 of the 9 states, which are marked below, the proton has left the named anion, or the proton is hopping between two oxygens. Their energies include that hop, so no binding, barrier or difference between the domains is given that would rest on them.", "Band 1 passes a form that lies at least 157 meV below both its ends (48% of its height), which the values leave out.", "Band 3 passes a form that lies at least 168 meV below both its ends (49% of its height), which the values leave out."]}, "run_times": ["r²SCAN+rVV10 relaxation of the unit cell in our DFT code, with starts or steps proposed by the learned potential PET-MAD, and its Berry phases (12 atoms): 42 s on 8 vCPUs (AMD EPYC).", "r²SCAN+rVV10 relaxations and elastic bands of a clean wall in our DFT code, with starts or steps proposed by the learned potential PET-MAD and a rough term for long-range fields (132 atoms): 6,799 s on 16 vCPUs (Intel Xeon).", "r²SCAN+rVV10 single points in our DFT code, with a search for lower electronic states, 3 runs (132 to 265 atoms): 1,105 to 4,004 s each on 16 vCPUs (Intel Xeon, Intel Xeon 6975P-C).", "r²SCAN+rVV10 relaxations and elastic bands of the clean wall in the defect's cell, in our DFT code, with starts or steps proposed by the learned potential PET-MAD (264 atoms): 3,686 s on 32 vCPUs (Intel Xeon).", "r²SCAN+rVV10 relaxations of the defect with the wall at one place, in our DFT code, with starts or steps proposed by the learned potential PET-MAD, 6 runs (265 atoms): 706 to 1,715 s each on 16 vCPUs (AMD EPYC, Intel Xeon).", "r²SCAN+rVV10 relaxations in our DFT code, where the defect's forms at the wall's places differed, from each other's (265 atoms): 2,538 s on 16 vCPUs (Intel Xeon).", "a search by the learned potential PET-MAD for forms of the defect with one anion moved far, and r²SCAN+rVV10 relaxations in our DFT code of any low ones, 6 runs: 89 to 327 s each on 16 vCPUs (AMD EPYC, Intel Xeon).", "r²SCAN+rVV10 elastic bands of one step of the wall, in our DFT code, with starts or steps proposed by the learned potential PET-MAD, 3 runs (265 atoms): 5,199 to 8,546 s each on 16 vCPUs (AMD EPYC, Intel Xeon).", "r²SCAN relaxation of the unit cell in our DFT code, with starts or steps proposed by the learned potential PET-MAD, and its Berry phases (12 atoms): 49 s on 8 vCPUs (AMD EPYC).", "r²SCAN single points in our DFT code, with a search for lower electronic states, 2 runs (264 to 265 atoms): 2,445 to 3,339 s each on 16 vCPUs (AMD EPYC, Intel Xeon).", "PBEsol relaxation of the unit cell in our DFT code, with starts or steps proposed by the learned potential PET-MAD, and its Berry phases (12 atoms): 51 s on 8 vCPUs (AMD EPYC).", "PBEsol single points in our DFT code, with a search for lower electronic states, 2 runs (264 to 265 atoms): 599 to 1,527 s each on 16 vCPUs (Intel Xeon).", "LDA relaxation of the unit cell in our DFT code, with starts or steps proposed by the learned potential PET-MAD, and its Berry phases (12 atoms): 42 s on 8 vCPUs (AMD EPYC).", "LDA single points in our DFT code, with a search for lower electronic states, 2 runs (264 to 265 atoms): 465 to 707 s each on 16 vCPUs (AMD EPYC).", "HSE06 relaxation of the unit cell in our DFT code, with starts or steps proposed by the learned potential PET-MAD (12 atoms): 51 s on 8 vCPUs (AMD EPYC).", "HSE06 single points in our DFT code, with a search for lower electronic states (264 atoms): 11,315 s on 32 vCPUs (Intel Xeon).", "HSE06 single points in our DFT code, with a search for lower electronic states (265 atoms): 284 s on one H100."]}